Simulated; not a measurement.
{"formula": "Mg5Rh4Ag", "space_group": "P4/mmm", "property": "Bader charges", "method": {"name": "r²SCAN, with Bader's analysis of the density", "program": "our DFT code", "known_error": "In our tests on over 100 crystals, our DFT code's and VASP's mean charges of an element differed by 0.01 e in the median, and by about 0.3 e at most, in perchlorates, where our DFT code's match a calculation with all the electrons."}, "notes": ["Sites are numbered by element in the order of the structure's list, and are given only where an element's atoms differ by 0.05 e or more.", "A Bader charge is not an oxidation state: in a salt it's usually smaller, and in an alloy it also counts how the atoms share the space.", "Our own script averages the atoms' charges, and gives any maximum of the density on a bond between two like atoms of a non-metal or metalloid to those atoms.", "Electrons between the atoms, as in an electride, count as an atom's unless the density has a maximum there."], "structure": {"cell": {"a": 3.14, "c": 15.557}, "sites": [["Mg", "1a", 0, 0, 0], ["Mg", "2g", 0, 0, 0.1942], ["Mg", "2g", 0, 0, 0.3849], ["Rh", "2h", 0.5, 0.5, 0.0974], ["Rh", "2h", 0.5, 0.5, 0.2941], ["Ag", "1d", 0.5, 0.5, 0.5]], "relaxed_in": "r²SCAN", "starting_structure": "a calculated one from the Alexandria database"}, "values": {"mean_charges_e": {"Mg": 1.58, "Rh": -1.69, "Ag": -1.13}, "charges_of_unlike_sites_e": {"Rh1": -1.59, "Rh2": -1.79}, "mean_basin_volumes_Å3": {"Mg": 5.3, "Rh": 25.2, "Ag": 25.9}}, "ground_state": {"method": "r²SCAN", "program": "our DFT code", "energy_above_hull_meV_per_atom": 15, "magnetic_order": "none"}, "run_times": {"this_property": ["Our DFT code, r²SCAN single point with Bader charges (10 atoms, 576 k-points): 22 s on 4 vCPUs (AMD EPYC)."]}}